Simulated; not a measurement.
{"formula": "K2Mg2AsP", "space_group": "P4mm", "property": "point defect", "of": {"defect": "As vacancy"}, "method": {"name": "HSE06 supercell at one k-point, with the atoms held where r²SCAN+rVV10 left them after a search in PBEsol, and corrected for its size", "program": "VASP 6.6.1, with our DFT code for the band gap and the permittivities, and pydefect 0.10.1 for the correction", "known_error": "Seven anion vacancies' levels were 0.5 eV from measured ones on average."}, "notes": ["Charges from +3 to −3 were calculated, in a supercell of 48 atoms whose images lie 11.8 Å apart. There, at one mean-value k-point, away from Γ, VASP relaxed 17 defect structures with PBEsol, and then, with r²SCAN+rVV10, the best at each charge that the defect held. A relaxation stops, often at its first step in the second functional, once it is predicted to gain under 4 meV more in the first or 8 meV in the second, and that gain is counted. One that runs out of steps may have up to 50 meV left. The size correction (after Kumagai and Oba) uses a static permittivity of 8.2 to 11.2 by axis.", "The remaining notes are on the crystal's structure and ground state.", "The gap in r²SCAN+rVV10 is typically 20 to 30% too narrow, by our tests."], "values": {"host_band_gap_eV": 2.27, "stable_charges": [2, 1, 0], "transition_levels": [{"charges": "+2/+1", "above_valence_band_eV": 0.47, "below_conduction_band_eV": 1.8}, {"charges": "+1/0", "above_valence_band_eV": 2.09, "below_conduction_band_eV": 0.17}]}, "structure": {"cell": {"a": 4.481, "c": 7.607}, "sites": [["K", "1a", 0, 0, 0], ["K", "1b", 0.5, 0.5, 0.2791], ["Mg", "2c", 0.5, 0, 0.645], ["As", "1a", 0, 0, 0.4495], ["P", "1b", 0.5, 0.5, 0.8278]], "relaxed_in": "r²SCAN+rVV10", "starting_structure": "a calculated one from the Open Quantum Materials Database"}, "ground_state": {"method": "r²SCAN+rVV10", "program": "our DFT code", "energy_above_hull_meV_per_atom": 2, "magnetic_order": "none"}, "notes_on_the_results": {"notes": ["VASP then ran HSE06 on five of the defect's structures and on the perfect cell, with the atoms held. Those are the states that were stable in r²SCAN or might become so, and the hybrid hasn't tested any other charge. The valence-band top is the perfect cell's highest level, moved by r²SCAN's step from its k-point to the true top, and the gap of 2.3 eV is HSE06's by our DFT code.", "As the Fermi level rises through the gap, the defect's charge goes from +2 to +1, then 0. (+2/+1) lies 0.47 eV above the valence-band top and 1.80 eV below the conduction-band bottom. (+1/0) lies 2.09 eV above the valence-band top and 0.17 eV below the conduction-band bottom. No negative state was found to be stable in the gap (though the crossing (0/−1) lies only 0.26 eV inside the conduction band).", "Counting from the valence-band top, the study from r²SCAN+rVV10's energies, in the same gap, has (+2/+1) at 0.49 eV; (+1/0) at 2.04 eV.", "At a charge of +2, with one unpaired electron and 44% of the atoms' spin on four P, one K and one As, its 4 nearest Mg (at first 2.69 Å away) move about 0.15 Å outwards. At a charge of +1, its 4 nearest Mg (at first 2.69 Å away) move about 0.05 Å outwards. At a charge of 0, with one unpaired electron and 57% of the atoms' spin on three K and four Mg, its 4 nearest Mg (at first 2.69 Å away) move about 0.05 Å inwards."]}, "run_times": {"this_property": ["Our DFT code, r²SCAN single point, 2 runs (6 atoms): 7 s (75 k-points) and 12 s (294 k-points) on 4 vCPUs (Intel Xeon).", "Our DFT code, r²SCAN single point with band energies, 3 runs (6 atoms): from 5 s (128 k-points, bands at 4 k-points) to 18 s (75 k-points, bands at 64 k-points) on 4 vCPUs, summing to 29 s.", "Our DFT code, HSE06 single point with band energies (6 atoms, 75 k-points, bands at 2 k-points): 14 s on 16 vCPUs (AMD EPYC).", "Our DFT code, r²SCAN DFPT Γ-point phonons, permittivity and Born charges with their ground state (6 atoms, 100 k-points, further k-points of its own for the field's response): 39 s on 4 vCPUs (AMD EPYC).", "pydefect, finite-size charge corrections, 26 runs: 1 to 3 s each on 4 vCPUs, summing to 58 s.", "Its runs, timed or not, include those on the perfect crystal, and the semilocal search for the defect's structures."]}}